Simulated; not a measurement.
{"series": "NiCl2* + SiCl3* → NiCl* + SiCl4*, on the clean faces of conductors", "what_changes": "the face", "about": "These values are gathered from the members' own records, and the series may have further members that aren't given here. A pair of members is compared in the methods that have both. The methods disagree on it if two put it in opposite orders, each by more than any stated margin, and it's otherwise too close to tell if one is within that margin. Signs are counted likewise. A percentage is null where the mean size is within the margin. Agreement between methods doesn't show that they're right.", "quantities": [{"quantity": "the reaction's energy, in eV", "methods_and_checks": ["Plane-wave PAW DFT. rev-vdW-DF2 made the structures and vibrations, from starts that learned potentials proposed, and r²SCAN+rVV10, optB88-vdW and RPBE are single points on those structures. optB88-vdW is close kin to rev-vdW-DF2, so their agreement shows little, and RPBE has no dispersion, so it binds large fragments too weakly. A star marks what is adsorbed. Each fragment is alone in its cell on a clean face, where a film that grows is crowded and rough. Energies are electronic, with no zero-point energy unless they say so. Against 9 binding energies of H, O and small molecules on Ru, Rh and Ir, derived from measurements, the mean absolute error was 0.33 eV (29% of the mean size) in rev-vdW-DF2, 0.49 (43%) in r²SCAN+rVV10, 0.33 (29%) in optB88-vdW and 0.29 (25%) in RPBE. In rev-vdW-DF2, all of them were too strong. RPBE's error is mostly that of NH₃ and two alkanes, which it binds too weakly or not at all. In rev-vdW-DF2, 7 differences between them of over 0.2 eV (0.61 on average) were 25% off, and 100% had the right sign. So rev-vdW-DF2 missed our pass mark (0.2 eV and 25%, with differences under 50% off and 85% right in sign). Trends between faces are barely tested. No measured case had a halogen, a precursor or a large ligand, or was on Mo or a compound. In all 26 whole reactions that were checked against tabulated enthalpies (of metal halides, carbonyls and RuO₄), all four methods put the way from the gaseous precursor to the film too far uphill, by a mean 1.6 to 1.9 eV a molecule (47% to 57% of the mean size). Their spread doesn't show this error, and how it's shared among the steps is unknown."], "members": [{"member": "NiSi(010)", "note": "SiCl4* is taken as it lands from the gas, with no full bond from its Si to the slab. A form with one may be much lower, and may be the one in which it lands on another face.", "rev-vdW-DF2": 0.74, "r²SCAN+rVV10": 0.83, "optB88-vdW": 0.64, "RPBE": 0.29}, {"member": "NiSi(111)", "note": "SiCl4* is taken as it lands from the gas, with no full bond from its Si to the slab. A form with one may be much lower, and may be the one in which it lands on another face.", "rev-vdW-DF2": 0.79, "r²SCAN+rVV10": 0.89, "optB88-vdW": 0.76, "RPBE": 0.41}, {"member": "NiSi₂(111)", "note": "SiCl4* is taken as it lands from the gas, with no full bond from its Si to the slab. A form with one may be much lower, and may be the one in which it lands on another face.", "rev-vdW-DF2": 0.17, "r²SCAN+rVV10": 0.03, "optB88-vdW": 0.26, "RPBE": -0.17}, {"member": "δ-Ni₂Si(100)", "note": "SiCl4* is taken as it lands from the gas, with no full bond from its Si to the slab. A form with one may be much lower, and may be the one in which it lands on another face.", "rev-vdW-DF2": 0.97, "r²SCAN+rVV10": 0.93, "optB88-vdW": 0.97, "RPBE": 0.9}], "agreement": {"margin": 0.05, "all methods but RPBE": {"on_each_member's_sign": {"agree": 3, "disagree": 0, "too_close_to_tell": 1}, "on_each_pair's_order": {"agree": 4, "disagree": 0, "too_close_to_tell": 2}}, "all methods": {"on_each_member's_sign": {"agree": 3, "disagree": 1}, "on_each_pair's_order": {"agree": 4, "disagree": 0, "too_close_to_tell": 2}}, "r²SCAN+rVV10 against rev-vdW-DF2": {"on_each_member's_sign": {"agree": 3, "disagree": 0, "too_close_to_tell": 1}, "on_each_pair's_order": {"agree": 4, "disagree": 0, "too_close_to_tell": 2}, "mean_difference": 0.0025, "mean_absolute_difference_as_percent_of_the_mean_size": 13.9, "mean_absolute_difference_in_changes_between_members_as_percent_of_their_mean_size": 34.7}, "optB88-vdW against rev-vdW-DF2": {"on_each_member's_sign": {"agree": 4, "disagree": 0}, "on_each_pair's_order": {"agree": 5, "disagree": 0, "too_close_to_tell": 1}, "mean_difference": -0.01, "mean_absolute_difference_as_percent_of_the_mean_size": 8.2, "mean_absolute_difference_in_changes_between_members_as_percent_of_their_mean_size": 24.5}, "RPBE against rev-vdW-DF2": {"on_each_member's_sign": {"agree": 3, "disagree": 1}, "on_each_pair's_order": {"agree": 5, "disagree": 0, "too_close_to_tell": 1}, "mean_difference": -0.31, "mean_absolute_difference_as_percent_of_the_mean_size": 46.4, "mean_absolute_difference_in_changes_between_members_as_percent_of_their_mean_size": 48.2}}}, {"quantity": "the barrier, as the rise from the reactants to the highest of them, the top and the products, in eV", "methods_and_checks": ["Plane-wave PAW DFT. rev-vdW-DF2 made the structures and vibrations, from starts that learned potentials proposed, and r²SCAN+rVV10, optB88-vdW and RPBE are single points on those structures. optB88-vdW is close kin to rev-vdW-DF2, so their agreement shows little, and RPBE has no dispersion, so it binds large fragments too weakly. A star marks what is adsorbed. Each fragment is alone in its cell on a clean face, where a film that grows is crowded and rough. Energies are electronic, with no zero-point energy unless they say so. Against 15 barriers of small molecules on Ru, Rh, Ir and NiAl, derived from measurements (three are those of functionals that match molecular beams, one of them RPBE), the mean absolute error was 0.41 eV (46% of the mean size) in rev-vdW-DF2, 0.50 (55%) in r²SCAN+rVV10, 0.35 (39%) in optB88-vdW and 0.16 (18%) in RPBE. On average rev-vdW-DF2 put the 7 from the gas 0.56 eV (77%) too low, the 5 splittings on the surface 0.29 eV (31%) too low and the 3 recombinations 0.28 eV (22%) too high. In rev-vdW-DF2, 29 differences between them of over 0.2 eV (0.87 on average) were 58% off, and 86% had the right sign. So rev-vdW-DF2 missed our pass mark (0.2 eV and 25%, with differences under 50% off and 85% right in sign). RPBE met it. Trends between faces are barely tested. No measured case had a halogen, a precursor or a large ligand, or was on Mo or a silicide. In all 26 whole reactions that were checked against tabulated enthalpies (of metal halides, carbonyls and RuO₄), all four methods put the way from the gaseous precursor to the film too far uphill, by a mean 1.6 to 1.9 eV a molecule (47% to 57% of the mean size). Their spread doesn't show this error, and how it's shared among the steps is unknown."], "members": [{"member": "NiSi(010)", "note": "SiCl4* is taken as it lands from the gas, with no full bond from its Si to the slab. A form with one may be much lower, and may be the one in which it lands on another face.", "rev-vdW-DF2": 0.74, "r²SCAN+rVV10": 0.83, "optB88-vdW": 0.64, "RPBE": 0.73}, {"member": "NiSi(111)", "note": "Further bonds part past its top. SiCl4* is taken as it lands from the gas, with no full bond from its Si to the slab. A form with one may be much lower, and may be the one in which it lands on another face. The minimum just before the top, with the reactants side by side, lies 0.11 eV below them apart, so the barrier from there is that much higher.", "rev-vdW-DF2": 0.79, "r²SCAN+rVV10": 0.89, "optB88-vdW": 0.76, "RPBE": 0.62}, {"member": "NiSi₂(111)", "note": "On the lowest proposed path DFT couldn't converge this step's saddle, so the barrier is only an estimate, which may be too high or too low. Further bonds part past its top. SiCl4* is taken as it lands from the gas, with no full bond from its Si to the slab. A form with one may be much lower, and may be the one in which it lands on another face. The minimum just before the top, with the reactants side by side, lies 0.10 eV below them apart, so the barrier from there is that much higher.", "r²SCAN+rVV10": 0.61, "optB88-vdW": 0.67, "RPBE": 0.82}, {"member": "δ-Ni₂Si(100)", "note": "Further bonds part past its top. SiCl4* is taken as it lands from the gas, with no full bond from its Si to the slab. A form with one may be much lower, and may be the one in which it lands on another face.", "rev-vdW-DF2": 1.12, "r²SCAN+rVV10": 1.39, "optB88-vdW": 1.04, "RPBE": 1.4}]}]}